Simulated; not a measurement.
{"formula": "Nb3SIBr3Cl3", "space_group": "P3m1", "property": "Bader charges", "method": {"name": "r²SCAN+rVV10, with Bader's analysis of the density", "program": "our DFT code", "known_error": "In our tests on over 100 crystals, our DFT code's and VASP's mean charges of an element differed by 0.01 e in the median, and by about 0.3 e at most, in perchlorates, where our DFT code's match a calculation with all the electrons."}, "notes": ["A Bader charge is not an oxidation state: in a salt it's usually smaller, and in an alloy it also counts how the atoms share the space.", "Our own script averages the atoms' charges, and gives any maximum of the density on a bond between two like atoms of a non-metal or metalloid to those atoms.", "The values leave out spin–orbit coupling."], "caution": "The crystal's structure or ground state is in some doubt; see the notes after the results.", "structure": {"cell": {"a": 7.111, "c": 6.285}, "sites": [["Nb", "3d", 0.133, 0.867, 0], ["S", "1a", 0, 0, 0.2793], ["I", "1b", "1/3", "2/3", 0.738], ["Br", "3d", 0.5026, 0.4974, 0.2249], ["Cl", "3d", 0.8373, 0.1627, 0.7525]], "relaxed_in": "r²SCAN+rVV10", "starting_structure": "a calculated one from the Open Quantum Materials Database"}, "values": {"mean_charges_e": {"Nb": 1.58, "S": -0.86, "I": -0.45, "Br": -0.57, "Cl": -0.58}, "mean_basin_volumes_Å3": {"Nb": 13.6, "S": 25.8, "I": 36.2, "Br": 31.1, "Cl": 26.4}}, "ground_state": {"method": "r²SCAN+rVV10", "program": "our DFT code", "energy_above_hull_meV_per_atom": 0, "magnetic_order": "none"}, "notes_on_the_results": {"notes": ["The remaining notes are on the crystal's structure and ground state.", "At its size, the gap in r²SCAN+rVV10 is typically 20 to 40% too narrow, by our tests, and can be under half the real one."]}, "run_times": {"this_property": ["Our DFT code, r²SCAN+rVV10 single point with Bader charges (11 atoms, 162 k-points): 26 s on 4 vCPUs (AMD EPYC)."]}}